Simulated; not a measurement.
{"formula": "Sr6Bi2AsP", "space_group": "P2_1/c", "property": "surface energy and band edges", "of": {"face": "(0 1 0)", "termination": "2 Sr, with Bi at 1.04 Å beneath it as cut"}, "method": {"name": "r²SCAN+rVV10 on a slab, with HSE06 for the band edges that are marked so", "program": "dft", "known_error": "In our tests on ten faces, ionisation energies were on average 0.4 eV off in HSE06 and 0.8 in r²SCAN, and up to 1.1 and 1.7 too low (MgO), and seven faces' affinities 0.3 and 0.4 eV off on average, and up to 0.9 and 1.2; the surface energy is untested."}, "notes": ["The band edges are the crystal's own, and leave out the face's states in the gap.", "The cut breaks 6.7 Sr–Bi (3.37 to 3.72 Å), 2.2 Sr–As (3.07 Å) and 2.2 Sr–P (3.02 Å) bonds per nm², for the two new faces together.", "The slab is bare and stoichiometric. A learned potential (PET-OMat) chose its cut and starting positions, from which r²SCAN+rVV10 relaxed it, with its middle held. A reconstruction may have been missed.", "The remaining notes are on the crystal's structure and ground state.", "Without spin–orbit coupling, the gap in r²SCAN+rVV10 of a compound of Pb, Bi or Po can be far wider than the real one, as it is in PbTe and Bi₂Te₃.", "With spin–orbit coupling a gap in r²SCAN+rVV10 is usually too narrow, so it needn't be nearer the real one than the gap without."], "values": {"surface_energy_J_per_m2": 0.65, "ionisation_energy_eV": 2.57, "electron_affinity_eV": 1.54, "ionisation_energy_hse06_eV": 2.65, "electron_affinity_hse06_eV": 1.52, "gap_at_face_eV": 0.84, "empty_surface_states_below_conduction_bottom_eV": 0.18, "tensile_surface_stress_averaged_over_directions_N_per_m": 0.0, "outer_atoms_move_out_from_slab_middle_A": {"Sr": -0.5}}, "structure": {"cell": {"a": 7.91, "b": 8.39, "c": 13.8, "beta": 124.96}, "sites": [["Sr", "4e", 0.136, 0.1923, 0.4429], ["Sr", "4e", 0.2541, 0.6968, 0.4422], ["Sr", "4e", 0.3669, 0.0479, 0.2524], ["Bi", "4e", 0.2286, 0.0711, 0.7499], ["As", "2a", 0, 0, 0], ["P", "2d", 0.5, 0, 0.5]], "relaxed_in": "r²SCAN+rVV10", "starting_structure": "a calculated one from the Alexandria database", "slab": {"atoms": 60, "thickness_A": 25.2, "surface_cell": {"a": 7.91, "b": 11.31, "gamma": 90.0}}}, "ground_state": {"method": "r²SCAN+rVV10", "program": "dft", "energy_above_hull_meV_per_atom": 4, "magnetic_order": "none"}, "notes_on_the_results": {"notes": ["The values leave out spin–orbit coupling, which takes the crystal's gap from 1.02 to 0.79 eV, and can move both band edges."]}, "run_times": {"this_property": ["The learned potential PET-OMat, first guess at the structure, which DFT may not use (20 atoms): 7 s on 4 vCPUs (Intel Xeon).", "The learned potential PET-OMat, screening and relaxations of candidate slabs, 3 runs (at most 128 atoms): from 66 s (1 face) to 9.6 min (14 faces) on 16 vCPUs (AMD EPYC), summing to 12 min.", "r²SCAN+rVV10 relaxation in a fixed cell, 6 runs (cell with vacuum): from 24 s (20 atoms, 6 k-points, 5 steps) to 84 s (60 atoms, 6 k-points, 4 steps) on 16 vCPUs (AMD EPYC), summing to 5.3 min.", "r²SCAN+rVV10 single point, 15 runs: from 10 s (20 atoms, 3×3×3 k-mesh) to 93 s (60 atoms, 12 k-points, cell with vacuum) on 16 vCPUs (AMD EPYC), summing to 9.7 min.", "r²SCAN+rVV10 single point (20 atoms, 6 k-points, cell with vacuum): 23 s on 4 vCPUs (AMD EPYC).", "r²SCAN+rVV10 single point with band energies, 4 runs: from 8 s (20 atoms, 24 k-points, bands at 1 k-point) to 2.8 min (60 atoms, 12 k-points, bands at 17 k-points, cell with vacuum) on 16 vCPUs (AMD EPYC), summing to 6.9 min.", "r²SCAN+rVV10 single point with band energies (20 atoms, 12 k-points, bands at 1 k-point): 21 s on 4 vCPUs (AMD EPYC).", "HSE06 single point with band energies (20 atoms, 18 k-points, bands at 1 k-point): 26 s on 32 vCPUs (AMD EPYC).", "HSE06 single point, 3 runs (cell with vacuum): from 67 s (20 atoms, 6 k-points) to 3.6 min (40 atoms, 6 k-points) on 16 vCPUs (AMD EPYC), summing to 6.4 min.", "Together these used 11 vCPU-hours.", "These runs were for 4 cuts of its faces together."]}}